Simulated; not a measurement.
{"formula": "NiU2O6", "space_group": "P321", "property": "Bader charges", "method": {"name": "r²SCAN+U (U = 2.4 eV on Ni and 1 eV on uranium), with Bader's analysis of the density", "program": "our DFT code", "known_error": "In our tests on over 100 crystals, our DFT code's and VASP's mean charges of an element differed by 0.01 e in the median, and by about 0.3 e at most, in perchlorates, where our DFT code's match a calculation with all the electrons."}, "notes": ["A Bader charge is not an oxidation state: in a salt it's usually smaller, and in an alloy it also counts how the atoms share the space.", "Our own script averages the atoms' charges, and gives any maximum of the density on a bond between two like atoms of a non-metal or metalloid to those atoms.", "The values leave out spin–orbit coupling.", "The remaining notes are on the crystal's structure and ground state.", "The ground state's moments on uranium are the spins alone, without the orbital moments that spin–orbit coupling brings. The real moments on uranium, and their order, may be quite different, or they may vanish.", "In our tests on oxides, the gap in r²SCAN with a U missed measured ones by 0.5 eV on average, and was about as often too wide as too narrow.", "With spin–orbit coupling a gap in r²SCAN+U is usually too narrow, so it needn't be nearer the real one than the gap without.", "r²SCAN+U can choose the wrong magnetic order, or give one to a crystal that really has none."], "structure": {"cell": {"a": 9.066, "c": 5.031}, "sites": [["Ni", "1a", 0, 0, 0], ["Ni", "2d", "1/3", "2/3", 0.4958], ["U", "3e", 0.356, 0, 0], ["U", "3f", 0.6904, 0, 0.5], ["O", "6g", 0.097, 0.2209, 0.224], ["O", "6g", 0.1136, 0.5695, 0.2658], ["O", "6g", 0.2208, 0.4468, 0.7272]], "relaxed_in": "r²SCAN+U (U = 2.4 eV on Ni and 1 eV on uranium)", "starting_structure": "a calculated one from the Materials Project"}, "values": {"mean_charges_e": {"Ni": 1.36, "U": 2.89, "O": -1.19}, "mean_basin_volumes_Å3": {"Ni": 8.8, "U": 15.4, "O": 13.3}}, "ground_state": {"method": "r²SCAN+U", "program": "our DFT code", "energy_above_hull_meV_per_atom": 0, "magnetic_order": "ferrimagnetic"}, "run_times": {"this_property": ["Our DFT code, r²SCAN+U single point with Bader charges (27 atoms, 128 k-points, spin-polarised): 5.2 min on 16 vCPUs (Intel Xeon)."]}}